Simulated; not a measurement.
{"formula": "TiRhAl", "space_group": "P6_3/mmc", "property": "Bader charges", "method": {"name": "r²SCAN, with Bader's analysis of the density", "program": "our DFT code", "known_error": "In our tests on over 100 crystals, our DFT code's and VASP's mean charges of an element differed by 0.01 e in the median, and by about 0.3 e at most, in perchlorates, where our DFT code's match a calculation with all the electrons."}, "notes": ["A Bader charge is not an oxidation state: in a salt it's usually smaller, and in an alloy it also counts how the atoms share the space.", "Our own script averages the atoms' charges, and gives any maximum of the density on a bond between two like atoms of a non-metal or metalloid to those atoms.", "Electrons between the atoms, as in an electride, count as an atom's unless the density has a maximum there."], "caution": "The crystal's structure or ground state is in some doubt; see the notes after the results.", "structure": {"cell": {"a": 4.402, "c": 5.247}, "sites": [["Ti", "2a", 0, 0, 0], ["Rh", "2c", "1/3", "2/3", 0.25], ["Al", "2d", "1/3", "2/3", 0.75]], "relaxed_in": "r²SCAN", "starting_structure": "a calculated one from the Alexandria database"}, "values": {"mean_charges_e": {"Ti": 1.2, "Rh": -2.63, "Al": 1.43}, "mean_basin_volumes_Å3": {"Ti": 10.6, "Rh": 25.4, "Al": 8.1}}, "ground_state": {"method": "r²SCAN", "program": "our DFT code", "energy_above_hull_meV_per_atom": 70, "magnetic_order": "antiferromagnetic"}, "notes_on_the_results": {"notes": ["The remaining notes are on the crystal's structure and ground state.", "DFT often gives a metal weak moments that the real one lacks, so this one's may not be real.", "In its magnetic order, a distortion shifts atoms by up to 0.02 Å, which is averaged out in the structure that is given."]}, "run_times": {"this_property": ["Our DFT code, r²SCAN single point with Bader charges (12 atoms, 864 k-points, spin-polarised): 58 s on 16 vCPUs (AMD EPYC)."]}}